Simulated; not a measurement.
{"formula": "PbInPuCl6", "space_group": "P-31c", "property": "magnetic ground state among collinear orders", "method": {"name": "r²SCAN+U (U = 1 eV on Pu)", "program": "dft", "known_error": "Our tests don't give its error for the magnetic order of a compound of Np or Pu, and it can choose the wrong order, or give one to a crystal that really has none."}, "notes": ["The moments are spins alone, and a site's is that within a sphere whose radius is about 0.4 of its atom's shortest bond.", "The values with spin–orbit coupling rest on a further run, with no atom moved and the spins started along c. All the others leave it out. A small change in an actinide's spin doesn't show that the coupling matters little.", "The moments on plutonium are the spins alone, without the orbital moment, which opposes the spin and is usually as large or larger. The real moments on plutonium, and their order, may be quite different, or they may vanish. With five 5f electrons plutonium's real moment is about 1 μB at most, and with six it is zero, so a larger spin here doesn't mean a larger real moment.", "Without spin–orbit coupling, the gap in r²SCAN+U of a compound of Pb, Bi or Po can be far wider than the real one, as it is in PbTe and Bi₂Te₃.", "With spin–orbit coupling a gap in r²SCAN+U is usually too narrow, so it needn't be nearer the real one than the gap without."], "caution": "Some of these results are doubtful; see the notes after them.", "values": {"magnetic_order": "ferromagnetic", "kind_of_order_is_decided_in_this_method": false, "net_moment_μB_per_formula_unit": 5.0, "magnetisation_T": 0.19, "site_moments_μB": {"Pu": 4.72}, "with_spin_orbit": {"sizes_of_spin_moments_μB": {"Pu": 4.56}, "net_spin_moment_μB_per_formula_unit": 4.86}, "without_it_on_the_same_k_points": {"sizes_of_spin_moments_μB": {"Pu": 4.72}, "net_spin_moment_μB_per_formula_unit": 5.0}}, "structure": {"cell": {"a": 7.422, "c": 12.991}, "sites": [["Pb", "2c", "1/3", "2/3", 0.25], ["In", "2b", 0, 0, 0], ["Pu", "2d", "2/3", "1/3", 0.25], ["Cl", "12i", 0.0162, 0.3712, 0.6325]], "relaxed_in": "r²SCAN+U (U = 1 eV on Pu)", "starting_structure": "a calculated one from the Alexandria database"}, "ground_state": {"method": "r²SCAN+U", "program": "dft", "energy_above_hull_meV_per_atom": 43}, "notes_on_the_results": {"notes": ["The magnetic order is undecided, since the lowest states are too close to rank with confidence. One of them has opposed spins and no net moment, and the values are for another. The spins lie 7.4 Å or more apart and hardly couple, so they would be paramagnetic at all but the lowest temperatures.", "This is the lowest state found from nine collinear starts. The gap depends on the order: in r²SCAN+U and on the same k-points, another state, with opposed spins and no net moment, has a gap that is 0.06 eV wider.", "An order of the f orbitals strains the crystal by up to 0.3% and shifts atoms by up to 0.02 Å, which is averaged out in the structure that is given. Before that averaging, Pu has 6 Cl (2 at 2.73, 2 at 2.74 and 2 at 2.76 Å).", "The electrons with a U may settle in several states, and this is the lowest that a search found in this cell. The orbitals with a U have less symmetry than the starting structure, and the atoms were free to follow. A run that starts from free atoms' orbitals, with high parallel spins, ends instead in a metal. That lies 58 meV per atom above the lowest state that a search of the orbitals finds, with both on a starting guess that a learned potential had relaxed and DFT hadn't."]}}